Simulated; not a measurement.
{"formula": "LaSn2Se4", "space_group": "Cmcm", "property": "optical response and colour of a metal", "method": {"name": "r²SCAN+rVV10", "program": "dft", "known_error": "In our tests on 21 metals, its reflectance near 633 nm missed the measured one by 4 percentage points in the median, but by 19 to 28 in copper, TiN and AuAl₂, and in an earlier test by 38 in VN."}, "notes": ["The spectrum is that of independent particles, without local fields or spin–orbit coupling. The free electrons' damping isn't calculated, but taken as 0.1 eV. The transitions between bands are smeared by 0.1 eV, and their lifetimes, which would smooth peaks and dips, are left out.", "A reflectance is a flat surface's at normal incidence, and the colour is that of its mirror reflection in daylight. They and ε are means over polarisations. The film is free-standing and has that mean ε, and the sunlight is AM1.5G. The sphere is far smaller than the wavelength, and a value for a range is a mean over photon energy.", "r²SCAN+rVV10 misplaces the f levels of La, so the transitions from or to them are unreliable.", "The lowest plasmon is taken as the first energy at which ε₁ rises through zero with an ε₂ under 2, or under 5 if that zero is sharp. The strongest peak of energy loss can lie far higher. Over 8 eV ε₁ often grazes zero, so the plasmon can be many eV wide, and another zero could have counted. Its energy hasn't been tested against measurement."], "structure": {"cell": {"a": 4.122, "b": 13.456, "c": 13.817}, "sites": [["La", "4c", 0, 0.1098, 0.25], ["Sn", "8f", 0, 0.3674, 0.0631], ["Se", "4a", 0, 0, 0], ["Se", "4c", 0, 0.4516, 0.25], ["Se", "8f", 0, 0.278, 0.6229]], "relaxed_in": "r²SCAN+rVV10", "starting_structure": "a calculated one from the Alexandria database"}, "values": {"unscreened_plasma_energy_of_free_electrons_eV": 2.41, "least_unscreened_plasma_energy_over_polarisations_eV": 2.18, "polarisation_of_plasmon_and_onset": "along a", "lowest_plasmon_eV": 15.66, "interband_onset_eV": null, "reflectance_percent": {"450 nm": 42, "550 nm": 44, "633 nm": 40, "650 nm": 39}, "permittivity_at_633_nm": {"ε1": 17, "ε2": 7.6}, "interband_ε2": {"0.5 eV": 12, "0.75 eV": 6.1, "1 eV": 2.5, "1.25 eV": 1.3, "1.5 eV": 1.4, "2 eV": 7.8, "3 eV": 13, "5 eV": 9.3}, "colour_CIELAB": {"L*": 72, "a*": -5, "b*": 0, "C*": 5}, "sunlight_absorbed_by_an_opaque_piece_percent": 63, "daylight_through_a_10_nm_film_percent": 29, "width_of_hyperbolic_range_eV": 0.0, "absorption_of_a_small_sphere_in_water_um2_per_um3": {"400 to 700 nm": 8.8, "700 to 1350 nm": 2.3}, "mean_interband_ε2_from_800_to_2500_nm": 3.9}, "ground_state": {"method": "r²SCAN+rVV10", "program": "dft", "energy_above_hull_meV_per_atom": 96, "magnetic_order": "none"}, "notes_on_the_results": {"notes": ["The free electrons' plasma energy is 2.41 eV (2.6 along a, 2.4 along b and 2.2 along c). The plasmon is given for light polarised along a, where the crystal conducts best. That polarisation's ε₁ first rises through zero at 0.87 eV, but with an ε₂ of 3.1 that is too damped to count as a plasmon. With such a loss a zero counts only if its width is under a fifth of its energy, and this one's width is 0.19 eV, which depends on the assumed damping. The lowest zero that is sharp, or has little loss, is the plasmon at 15.66 eV.", "Up to 8 eV, the mean ε₂ of the transitions between bands has local peaks of 17 at 2.5 eV and 18 at 4.1 eV. For light polarised along a, the ε₂ of the transitions between bands is already over 1 at 0.3 eV, the lowest energy that is looked at, so no onset is given. But it falls under 1 higher up. Counting only energies below 5 eV, it stays there longest from 1.03 eV, and that stretch ends at 1.48 eV. A clear window, in which it stays under 1 just above the plasmon, is looked for only where the plasmon lies under 5 eV.", "At 633 nm, depending on the polarisation, it reflects 40% along a, 37% along b and 42% along c, a contrast of 5 points.", "Between 0.5 and 5 eV, a small sphere of it in water absorbs with its most prominent peak at 0.79 eV, where its cross-section for each volume is 11 μm² per μm³ and ε is −2.7 + 4.3i for the polarisation that absorbs most. By 5 eV that cross-section has risen further, to 59. The sphere's plasmon needs ε₁ near −3.5 and a small ε₂.", "From 4.08 eV to 4.56 eV, ε₁ is negative for one polarisation and positive for another, and that is the widest of several such stretches. But to count as hyperbolic it has to be larger in size than ε₂ in both, and no such range is 0.05 eV wide. Within that stretch it comes nearest at 4.21 eV, where ε is −1.1 + 16i along a, −1.2 + 20i along b and 1.0 + 14i along c."]}, "run_times": {"this_property": ["r²SCAN+rVV10 single point with independent-particle optics (14 atoms, 192 k-points, 233 bands, k·p interpolation between the k-points): 2.9 min on 16 vCPUs (Intel Xeon)."]}}